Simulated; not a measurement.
{"formula": "AgRuCl6", "space_group": "R-3", "property": "band gap", "method": {"name": "HSE06, without phonons or spin–orbit coupling", "program": "dft", "known_error": "In our one test on a magnet of a 4d or 5d metal HSE06's gap was about 2 eV wider than the measured one, and in 44 magnetic insulators of 3d metals it missed by 0.7 eV on average."}, "notes": ["Whether the gap is direct is judged in the zone of the magnetic cell, which is twice as large as the crystal's primitive cell and folds its bands.", "The remaining notes are on the crystal's structure and ground state.", "r²SCAN can choose the wrong magnetic order, or give one to a crystal that really has none."], "caution": "The crystal's structure or ground state is in some doubt; see the notes after the results.", "values": {"band_gap_eV": 1.03, "gap_type": "direct", "least_direct_gap_eV": 1.03}, "structure": {"cell": {"a": 6.156, "c": 17.001}, "sites": [["Ag", "3a", 0, 0, 0], ["Ru", "3b", 0, 0, 0.5], ["Cl", "18f", 0.0167, 0.316, 0.4219]], "relaxed_in": "r²SCAN", "starting_structure": "a calculated one, made by putting other elements into a structure from the Materials Project or the Crystallography Open Database and relaxing it with the learned potential PET-OMat"}, "ground_state": {"method": "r²SCAN", "program": "dft", "energy_above_hull_meV_per_atom": 0, "band_gap_eV": 0.4, "magnetic_order": "antiferromagnetic"}, "notes_on_the_results": {"notes": ["The remaining notes are on the crystal's structure and ground state.", "The crystal's relaxation began in space group P-1 with 8 atoms in the primitive cell, and ended within 0.03 Å of the higher symmetry of space group R-3.", "The ground state leaves out spin–orbit coupling, which is strong on Ru, and can change or remove the moments, and with them the order and any gap."]}, "run_times": {"this_property": ["HSE06 single point with band energies (16 atoms, 18 k-points, bands at 8 k-points, spin-polarised): 1.7 min on 16 vCPUs (Intel Xeon)."]}}